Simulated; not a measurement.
{"formula": "InGeIrO6", "space_group": "P-31c", "property": "Bader charges", "method": {"name": "r²SCAN, with Bader's analysis of the density", "program": "our DFT code", "known_error": "In our tests on over 100 crystals, our DFT code's and VASP's mean charges of an element differed by 0.01 e in the median, and by about 0.3 e at most, in perchlorates, where our DFT code's match a calculation with all the electrons."}, "notes": ["A Bader charge is not an oxidation state: in a salt it's usually smaller, and in an alloy it also counts how the atoms share the space.", "Our own script averages the atoms' charges, and gives any maximum of the density on a bond between two like atoms of a non-metal or metalloid to those atoms.", "The values leave out spin–orbit coupling.", "The remaining notes are on the crystal's structure and ground state.", "With spin–orbit coupling a gap in r²SCAN is usually too narrow, so it needn't be nearer the real one than the gap without.", "The magnetic orders were compared without spin–orbit coupling, which is strong on Ir, and can change which is lowest.", "r²SCAN can choose the wrong magnetic order, or give one to a crystal that really has none."], "caution": "The crystal's structure or ground state is in some doubt; see the notes after the results.", "values": {"mean_charges_e": {"In": 2.05, "Ge": 2.53, "Ir": 2.05, "O": -1.1}, "mean_basin_volumes_Å3": {"In": 11.9, "Ge": 6.1, "Ir": 11.4, "O": 11.8}}, "structure": {"cell": {"a": 5.054, "c": 9.058}, "sites": [["In", "2b", 0, 0, 0], ["Ge", "2c", "1/3", "2/3", 0.25], ["Ir", "2d", "2/3", "1/3", 0.25], ["O", "12i", 0.0095, 0.3615, 0.1367]], "relaxed_in": "r²SCAN", "starting_structure": "a calculated one from the Alexandria database"}, "ground_state": {"method": "r²SCAN", "program": "our DFT code", "energy_above_hull_meV_per_atom": 37, "magnetic_order": "antiferromagnetic"}, "notes_on_the_results": {"notes": ["The remaining notes are on the crystal's structure and ground state.", "Without a U, the gap in r²SCAN of a compound with moments on an open d shell can be several times too narrow.", "By the formula's charges, its Ir has four 5d electrons, and in an octahedron spin–orbit coupling usually leaves such an ion with no moment (J = 0). So the real crystal may well have no moments on Ir, and no order of them. In our tests K₂OsBr₆ and Ba₂YIrO₆ kept their moments even with the coupling, though both are really non-magnetic (Warzanowski et al., doi:10.1103/PhysRevB.108.125120, 2023; and Hammerath et al., arXiv:1707.06027, 2017)."]}, "run_times": {"this_property": ["Our DFT code, r²SCAN single point with Bader charges (18 atoms, 600 k-points, spin-polarised): 59 s on 16 vCPUs (AMD EPYC)."]}}